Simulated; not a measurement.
{"reaction": "BH2(iPr) → BH3 + propene", "what": "β-Hydride elimination from iPr in isopropylborane, in the gas", "ligands": {"iPr": "isopropyl"}, "about": "Each species is calculated as one uncharged molecule in vacuum, in its lowest form found, whatever its form in a real solid, liquid or vapour. Molecules are chosen to fill series, and some have never been made.", "series": ["β-Hydride elimination from iPr in MH2(iPr), in the gas", "β-Hydride elimination from X in BH2X, in the gas", "β-Hydride elimination from iPr in B(iPr)Z2, in the gas"], "method": {"program": "The DFT code, in Gaussian basis sets, with all electrons and scalar relativity (X2C).", "structures": "Shapes, conformers and spins were searched with the learned potential OrbMol-v2. The lowest few of each spin were then relaxed in PBE0-D3(BJ), which also gave the harmonic vibrations. That used x2c-TZVPPall on C and H, and the energies' basis on other atoms.", "energies": "Single points on those structures, each with a search for lower electronic states, in x2c-TZVPPall (quadruple zeta from K on) with added diffuse functions, and with no counterpoise correction. Open shells are unrestricted, and so is a singlet where that lowers it. Each species has the spin that is lowest in ωB97M-V, which is the main method. ωB97M(2) is a double hybrid.", "CCSD(T)": "On restricted Hartree–Fock orbitals, in x2c-TZVPPall, plus MP2's change on going to x2c-QZVPPall with added diffuse functions. Hf to Hg instead have cc-pwCVTZ-PP and cc-pwCVQZ-PP, with core potentials. The valence is correlated, with any shells just under it, and the rest is frozen. It isn't extrapolated to a complete basis.", "thermal_terms": "An ideal gas at 1 bar, of rigid rotors with PBE0-D3(BJ)'s unscaled harmonic vibrations. The entropy of modes under about 100 cm⁻¹ is damped by Grimme's formula. Only one conformer counts, so entropies and free energies of floppy molecules are rough. All the methods share these terms, and the spin–orbit shift.", "charges_and_bond_orders": "Intrinsic charges and spin populations come from the DFT code's own form of intrinsic atomic orbitals, and bond orders are Wiberg–Mayer indices in similar orbitals.", "spin_orbit_coupling": "Only degenerate radicals' first-order lowering is counted, from their PBE0 orbitals, or for a free atom from the DFT code's built-in PBE atom."}, "check_against_measurements": "This kind of step is unchecked, as the check had no such case. On 16 measured enthalpies of reductive elimination (of H2, CH4, SiH4 or a halogen, mostly from groups 13 and 14), ωB97M-V is off by a mean of 11 kJ/mol (3.7%), and passes the marks that were set beforehand.", "check_of_the_search": "Of 139 random reactions that were searched again, with 2.5 times the effort and other random starts, 0 of 263 species and 2 of 32 saddles came out over 4 kJ/mol lower. The largest fall in a barrier was 41 kJ/mol (13%). The reaction enthalpies moved by a mean of 0.1 kJ/mol (0.04%). That leaves out 1 whose repeat hadn't ended.", "products_less_reactants": {"enthalpy_at_298_K_kJ_per_mol": {"ωB97M-V": 126.4, "PBE0-D3(BJ)": 139.6, "r²SCAN-D4": 131.4, "ωB97M(2)": 126.0, "CCSD(T)": 119.6}, "agreement": "The 5 values agree on its sign. They span 20 kJ/mol, or 16% of ωB97M-V's.", "its_parts_kJ_per_mol": {"ωB97M-V electronic energy": 140.0, "spin–orbit shift": 0.0, "PBE0-D3(BJ) zero-point energy": -18.4, "heating to 298 K": 4.8}, "PBE0-D3(BJ)_entropy_at_298_K_J_per_mol_K": 145, "ωB97M-V_Gibbs_energy_at_1_bar_kJ_per_mol": {"298 K": 83, "500 K": 54, "700 K": 25}, "D3(BJ)_dispersion's_part_of_PBE0's_value_kJ_per_mol": 6.7}, "barrier": {"path": "One step, in the reactant's spin, in which a hydrogen moves from the ligand's β carbon to the centre, through a four-membered ring. No other mechanism was searched, and one may be faster.", "no_result": "The search found no saddle point that joins these reactants and products, but only one that leads to n-propylborane."}, "species": [{"species": "BH2(iPr)", "name": "isopropylborane", "formula": "C3H9B", "spin": "singlet", "starts_relaxed": {"by the learned potential": 24, "by DFT, until clearly higher": 2}, "in_PBE0-D3(BJ)": {"bonds_to_the_centre": [{"ligand": "H", "count": 2, "distances_Å": {"B–H": 1.199}, "bond_order": 0.98, "relaxed_force_constant_N_per_m": 366, "ligand's_intrinsic_charge_e": 0.02}, {"ligand": "iPr", "count": 1, "distances_Å": {"B–C": 1.546}, "bond_order": 1.06, "relaxed_force_constant_N_per_m": 355, "ligand's_intrinsic_charge_e": -0.08}], "angles_degrees": {"C–B–H": [120, 121], "H–B–H": [119]}, "centre's_charge_e": {"intrinsic": 0.05, "Bader": 1.92}, "dipole_moment_D": 0.67, "highest_filled_level_eV": -8.34, "orbital_gap_eV": 7.1, "zero_point_energy_kJ_per_mol": 296.4, "entropy_at_298_K_J_per_mol_K": 308, "strongest_harmonic_infrared_bands_[cm⁻¹,km/mol]": [[2560, 118], [2638, 144], [3039, 64], [3103, 53], [3124, 53]], "atoms_Å": "B 0.000 0.000 0.000; H -0.510 -1.024 0.358; H 0.363 0.784 0.831; C 1.073 1.428 -1.910; C 0.061 0.364 -1.501; C 0.006 -0.794 -2.492; H 0.880 1.800 -2.920; H 2.085 1.014 -1.907; H 1.064 2.277 -1.226; H -0.946 0.849 -1.507; H 0.965 -1.319 -2.518; H -0.198 -0.445 -3.508; H -0.760 -1.521 -2.220"}}, {"species": "BH3", "name": "borane", "formula": "H3B", "spin": "singlet", "starts_relaxed": {"by the learned potential": 16, "by DFT, until clearly higher": 3}, "in_PBE0-D3(BJ)": {"bonds_to_the_centre": [{"ligand": "H", "count": 3, "distances_Å": {"B–H": 1.193}, "bond_order": 1.0, "relaxed_force_constant_N_per_m": 381, "ligand's_intrinsic_charge_e": 0.03}], "angles_degrees": {"H–B–H": [120]}, "centre's_charge_e": {"intrinsic": -0.08, "Bader": 1.89}, "dipole_moment_D": 0.0, "highest_filled_level_eV": -9.92, "orbital_gap_eV": 7.94, "zero_point_energy_kJ_per_mol": 68.6, "entropy_at_298_K_J_per_mol_K": 188, "strongest_harmonic_infrared_bands_[cm⁻¹,km/mol]": [[1148, 78], [1192, 23], [2695, 246]], "atoms_Å": "B 0.000 0.000 0.000; H 0.316 -0.720 -0.897; H -0.012 1.182 -0.160; H -0.305 -0.462 1.056"}}, {"species": "propene", "name": "propene", "formula": "C3H6", "smiles": "C=CC", "spin": "singlet"}], "run_times": ["search over shapes, conformers and spins, with the learned potential OrbMol-v2, 3 runs (4 to 13 atoms): 13 to 38 s each on 4 vCPUs (AMD EPYC, Intel Xeon).", "PBE0-D3(BJ) relaxations and vibrations, in the DFT code, 3 runs (4 to 13 atoms): 7 to 60 s each on 4 vCPUs (AMD EPYC, Intel Xeon).", "single points in four functionals, with PBE0's charges and bond orders, in the DFT code, 4 runs (4 to 13 atoms): 12 to 53 s each on 4 vCPUs (AMD EPYC).", "CCSD(T) in a triple-zeta basis, and MP2 in a quadruple-zeta one, in the DFT code, 3 runs (9 to 13 atoms): 7 to 33 s each on 8 vCPUs (AMD EPYC).", "CCSD(T) in a triple-zeta basis, and MP2 in a quadruple-zeta one, in the DFT code (4 atoms): 3 s on 4 vCPUs (AMD EPYC).", "search for the saddle point, with the learned potential OrbMol-v2 (13 atoms): 116 s on 4 vCPUs (AMD EPYC).", "PBE0-D3(BJ) saddle search and vibrations, in the DFT code (13 atoms): 87 s on 4 vCPUs (AMD EPYC)."]}